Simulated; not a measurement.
{"reaction": "AlEtCl2 → AlEtCl + Cl", "what": "Loss of Cl from dichloro(ethyl)aluminium as a radical, in the gas", "ligands": {"Et": "ethyl"}, "about": "Each species is calculated as one uncharged molecule in vacuum, in its lowest form found, whatever its form in a real solid, liquid or vapour. Molecules are chosen to fill series, and some have never been made.", "series": ["Loss of Cl from MEtCl2 as a radical, in the gas", "Loss of X from AlEtX2 as a radical, in the gas", "Loss of Cl from AlCl2Z as a radical, in the gas", "Loss of Cl from AlClₙEt₃₋ₙ as a radical, in the gas"], "method": {"program": "The DFT code, in Gaussian basis sets, with all electrons and scalar relativity (X2C).", "structures": "Shapes, conformers and spins were searched with the learned potential OrbMol-v2. The lowest few of each spin were then relaxed in PBE0-D3(BJ), which also gave the harmonic vibrations. That used x2c-TZVPPall on C and H, and the energies' basis on other atoms.", "energies": "Single points on those structures, each with a search for lower electronic states, in x2c-TZVPPall (quadruple zeta from K on) with added diffuse functions, and with no counterpoise correction. Open shells are unrestricted, and so is a singlet where that lowers it. Each species has the spin that is lowest in ωB97M-V, which is the main method. ωB97M(2) is a double hybrid.", "CCSD(T)": "On restricted Hartree–Fock orbitals, in x2c-TZVPPall, plus MP2's change on going to x2c-QZVPPall with added diffuse functions. Hf to Hg instead have cc-pwCVTZ-PP and cc-pwCVQZ-PP, with core potentials. The valence is correlated, with any shells just under it, and the rest is frozen. It isn't extrapolated to a complete basis.", "thermal_terms": "An ideal gas at 1 bar, of rigid rotors with PBE0-D3(BJ)'s unscaled harmonic vibrations. The entropy of modes under about 100 cm⁻¹ is damped by Grimme's formula. Only one conformer counts, so entropies and free energies of floppy molecules are rough. All the methods share these terms, and the spin–orbit shift.", "charges_and_bond_orders": "Intrinsic charges and spin populations come from the DFT code's own form of intrinsic atomic orbitals, and bond orders are Wiberg–Mayer indices in similar orbitals.", "spin_orbit_coupling": "Only degenerate radicals' first-order lowering is counted, from their PBE0 orbitals, or for a free atom from the DFT code's built-in PBE atom."}, "check_against_measurements": "This reaction counts as unchecked, as the check had too few cases like it. On 36 measured main-group bond enthalpies (nearly all to H, halogens or alkyls, and none of them to Ga or In), ωB97M-V is off by a mean of 10 kJ/mol (3.1%), and passes the marks that were set beforehand.", "check_of_the_search": "Of 139 random reactions that were searched again, with 2.5 times the effort and other random starts, 0 of 263 species and 2 of 32 saddles came out over 4 kJ/mol lower. The largest fall in a barrier was 41 kJ/mol (13%). The reaction enthalpies moved by a mean of 0.1 kJ/mol (0.04%). That leaves out 1 whose repeat hadn't ended.", "products_less_reactants": {"enthalpy_at_298_K_kJ_per_mol": {"ωB97M-V": 503.1, "PBE0-D3(BJ)": 482.8, "r²SCAN-D4": 488.0, "ωB97M(2)": 496.2, "CCSD(T)": 493.0}, "agreement": "The 5 values agree on its sign. They span 20 kJ/mol, or 4% of ωB97M-V's.", "its_parts_kJ_per_mol": {"ωB97M-V electronic energy": 510.7, "spin–orbit shift": -3.7, "PBE0-D3(BJ) zero-point energy": -6.6, "heating to 298 K": 2.6}, "PBE0-D3(BJ)_entropy_at_298_K_J_per_mol_K": 143, "ωB97M-V_Gibbs_energy_at_1_bar_kJ_per_mol": {"298 K": 460, "500 K": 431, "700 K": 401}, "D3(BJ)_dispersion's_part_of_PBE0's_value_kJ_per_mol": 4.1}, "the_broken_bond_in_PBE0-D3(BJ)": {"ligand": "Cl", "distances_Å": {"Al–Cl": 2.092}, "bond_order": 0.95, "relaxed_force_constant_N_per_m": 256, "ligand's_intrinsic_charge_e": -0.37, "ligand's_Bader_charge_e": -0.82, "electronic_energy_to_part_the_unrelaxed_fragments_kJ_per_mol": 493, "their_relaxation_afterwards_kJ_per_mol": {"the rest": -4, "the ligand": 0}}, "ceilings_on_the_rate": {"method": "A rough ceiling, as no path was searched: the equilibrium constant, times the rate at which the two products would rejoin if every collision of hard spheres 5 Å across did so, and at most kT/h. A barrier to rejoining, a change of spin or the need to line up makes the real rate lower, perhaps by powers of ten. It's the forward rate alone, in the high-pressure limit, so a small molecule at a reactor's pressure can be far slower, and a surface far faster. The rates aren't checked against measurements, and an error of 10 kJ/mol changes one 8-fold at 300 °C. The methods share their entropies, whose error can be tenfold too, and isn't in the spread.", "200 °C": {"log10_of_the_rate_per_s": {"ωB97M-V": -38.1, "PBE0-D3(BJ)": -35.9, "r²SCAN-D4": -36.5, "ωB97M(2)": -37.4, "CCSD(T)": -37.0}, "spread_across_methods_in_powers_of_ten": 2.2, "in_ωB97M-V": {"set_by": "the products' parting", "ΔH_kJ_per_mol": 503, "log10_of_the_prefactor_of_exp(−ΔH/RT)_per_s": 17.4}}, "300 °C": {"log10_of_the_rate_per_s": {"ωB97M-V": -28.4, "PBE0-D3(BJ)": -26.6, "r²SCAN-D4": -27.1, "ωB97M(2)": -27.8, "CCSD(T)": -27.5}, "spread_across_methods_in_powers_of_ten": 1.9, "in_ωB97M-V": {"set_by": "the products' parting", "ΔH_kJ_per_mol": 503, "log10_of_the_prefactor_of_exp(−ΔH/RT)_per_s": 17.4}}, "400 °C": {"log10_of_the_rate_per_s": {"ωB97M-V": -21.7, "PBE0-D3(BJ)": -20.1, "r²SCAN-D4": -20.5, "ωB97M(2)": -21.1, "CCSD(T)": -20.9}, "spread_across_methods_in_powers_of_ten": 1.6, "in_ωB97M-V": {"set_by": "the products' parting", "ΔH_kJ_per_mol": 503, "log10_of_the_prefactor_of_exp(−ΔH/RT)_per_s": 17.4}}}, "species": [{"species": "AlEtCl2", "name": "dichloro(ethyl)aluminium", "formula": "C2H5AlCl2", "spin": "singlet", "starts_relaxed": {"by the learned potential": 24, "by DFT, until clearly higher": 2}, "in_PBE0-D3(BJ)": {"bonds_to_the_centre": [{"ligand": "Et", "count": 1, "distances_Å": {"Al–C": 1.938}, "bond_order": 0.83, "relaxed_force_constant_N_per_m": 236, "ligand's_intrinsic_charge_e": -0.33}, {"ligand": "Cl", "count": 2, "distances_Å": {"Al–Cl": 2.092}, "bond_order": 0.95, "relaxed_force_constant_N_per_m": 256, "ligand's_intrinsic_charge_e": -0.37}], "angles_degrees": {"C–Al–Cl": [121, 122], "Cl–Al–Cl": [117]}, "centre's_charge_e": {"intrinsic": 1.06, "Bader": 2.33}, "dipole_moment_D": 2.18, "highest_filled_level_eV": -8.32, "orbital_gap_eV": 7.4, "zero_point_energy_kJ_per_mol": 178.4, "entropy_at_298_K_J_per_mol_K": 367, "strongest_harmonic_infrared_bands_[cm⁻¹,km/mol]": [[591, 185], [604, 28], [664, 91], [3045, 31], [3111, 22]], "atoms_Å": "Al 0.000 0.000 0.000; C -1.336 -0.787 2.493; C -0.828 -1.318 1.154; H -1.782 -1.581 3.096; H -0.532 -0.340 3.081; H -2.094 -0.013 2.358; H -1.639 -1.785 0.583; H -0.096 -2.120 1.303; Cl 0.196 1.996 0.594; Cl 0.739 -0.497 -1.892"}}, {"species": "AlEtCl", "name": "chloro(ethyl)aluminium", "formula": "C2H5AlCl", "spin": "doublet", "⟨S²⟩_in_ωB97M-V": 0.752, "starts_relaxed": {"by the learned potential": 24, "by DFT, until clearly higher": 2}, "in_PBE0-D3(BJ)": {"bonds_to_the_centre": [{"ligand": "Et", "count": 1, "distances_Å": {"Al–C": 1.98}, "bond_order": 0.86, "relaxed_force_constant_N_per_m": 185, "ligand's_intrinsic_charge_e": -0.31}, {"ligand": "Cl", "count": 1, "distances_Å": {"Al–Cl": 2.126}, "bond_order": 0.98, "relaxed_force_constant_N_per_m": 218, "ligand's_intrinsic_charge_e": -0.39}], "angles_degrees": {"C–Al–Cl": [116]}, "centre's_charge_e": {"intrinsic": 0.7, "Bader": 1.5}, "centre's_intrinsic_spin_population": 0.78, "dipole_moment_D": 2.11, "highest_filled_level_eV": -5.68, "orbital_gap_eV": 3.22, "zero_point_energy_kJ_per_mol": 171.8, "entropy_at_298_K_J_per_mol_K": 346, "strongest_harmonic_infrared_bands_[cm⁻¹,km/mol]": [[459, 52], [598, 61], [3038, 32], [3102, 19], [3125, 21]], "atoms_Å": "Al 0.000 0.000 0.000; C 0.426 0.788 -2.820; C -0.308 1.197 -1.547; H 0.260 1.510 -3.625; H 1.503 0.716 -2.659; H 0.093 -0.185 -3.185; H -1.387 1.273 -1.710; H 0.010 2.193 -1.212; Cl 1.788 -1.149 -0.036"}}, {"species": "Cl", "name": "chlorine atom", "formula": "Cl", "smiles": "[Cl]", "spin": "doublet", "⟨S²⟩_in_ωB97M-V": 0.752}], "run_times": ["search over shapes, conformers and spins, with the learned potential OrbMol-v2, 2 runs (9 to 10 atoms): 28 to 40 s each on 4 vCPUs (AMD EPYC).", "PBE0-D3(BJ) relaxations and vibrations, in the DFT code, 3 runs (1 to 10 atoms): 5 to 94 s each on 4 vCPUs (AMD EPYC, Intel Xeon).", "single points in four functionals, with PBE0's charges and bond orders, in the DFT code, 3 runs (1 to 10 atoms): 7 to 75 s each on 4 vCPUs (AMD EPYC, Intel Xeon).", "CCSD(T) in a triple-zeta basis, and MP2 in a quadruple-zeta one, in the DFT code (10 atoms): 26 s on 16 vCPUs (AMD EPYC).", "CCSD(T) in a triple-zeta basis, and MP2 in a quadruple-zeta one, in the DFT code (9 atoms): 53 s on 8 vCPUs (AMD EPYC).", "CCSD(T) in a triple-zeta basis, and MP2 in a quadruple-zeta one, in the DFT code (1 atoms): 4 s on 4 vCPUs (AMD EPYC).", "PBE0-D3(BJ) single points of the two unrelaxed fragments, in the DFT code (9 atoms): 7 s on 4 vCPUs (AMD EPYC)."]}